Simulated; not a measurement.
{"property": "migration barrier of a dopant or an impurity", "host": "BAs", "host_structure": "zinc-blende", "guest": "Sn", "defect": "interstitial Sn", "charge": 2, "unpaired_electrons": 0, "choice_of_charge": "A rough first look in r²SCAN tried the charges +4, +2 and 0. This one was taken as the lowest of those over part of the gap. It needn't be the stable one at a given Fermi level.", "definition": "The highest point of the lowest path that was found on which the guest can travel without end in at least one direction, counted from the defect's lowest form (a form is a relaxed local minimum), at a fixed charge and spin. As for diffusion in equilibrium, the path needn't pass through that form, though a guest that starts there has to get out of it first. The guest may take a host atom's site while that atom stays beside it (within 3.3 Å for the lowest form, unless the path has a lower one, and about 4.7 Å on the way, or 0.3 Å more in the larger cell). It leaves out the energy to form the defect, and any trapping at others.", "method": "Plane-wave PAW DFT in our DFT code, on the host's r²SCAN lattice, with the supercell fixed and all atoms free. Forms were relaxed from many starts and joined by climbing-image elastic bands, in r²SCAN at 420 eV, in 64 sites with 2×2×2 k-points. The search then went on from its low forms and hops in 216 sites with one mean-value k-point. In all it took 280 relaxations and 223 bands in r²SCAN. r²SCAN's barrier is from single points on the deciding structures, at 520 eV with 2×2×2 k-points. HSE06's adds to each of those the change from r²SCAN to HSE06 in the 64-site cell, where both relaxed the forms and the bands. HSE06 had no search of its own. The barrier has no spin polarisation. Single points at 420 eV, with the searches' k-points, then tested the lowest form and the highest saddle against r²SCAN's triplet and, if that lay under 2.5 eV above, against a start with opposite spins. Warnings about magnetism can come from those. A charged cell has a uniform background, and no correction, which would nearly cancel in a barrier. There is no zero-point, thermal, spin–orbit or added dispersion term.", "known_errors": "Against measured barriers of interstitials, r²SCAN missed 13 in covalent semiconductors, mostly silicon, by 0.11 eV on average (at worst 0.75 too low); 5 of H, Li and He in TiO₂, SnO₂ and In₂O₃ by 0.42 eV on average (at worst 1.15 too low); and 10 loosely measured ones, most in nitrides, by 0.43 eV on average (at worst 1.15 too low). HSE06 did about as well. None was of a halogen or in HfO₂, ZrO₂ or Al₂O₃, and a measured barrier can include trapping or be along a harder direction. The search can miss a lower form or path. A second one, with other random starts and twice the effort, moved 3 of 97 barriers by over 0.1 eV. VASP, on the same structures, came within 0.02 eV of 18 r²SCAN barriers of closed-shell defects in hosts with a gap, on average, and 0.11 at worst.", "doubts": ["Some of these results are doubtful; see the notes after them."], "migration_barrier_eV": {"r2SCAN": 3.09, "HSE06": 3.09}, "r2SCAN_barrier_is_for_travel": "in all three dimensions", "directions": {"about": "These are r²SCAN's as relaxed, and those by extent count from form A. Directions and planes are in the conventional cell, and stand for their equivalents, which together may span more dimensions than one path does. All but the lowest had a lighter search, and so are upper bounds.", "r2SCAN_barriers_by_extent_of_travel_eV": {"in all three dimensions": 3.15}, "if_it_never_rests_on_a_host_site": {"r2SCAN_barrier_eV": 1.44, "from_a_form_whose_r2SCAN_energy_is_eV": 1.74, "which_is": "Sn between the sites, with a displaced B atom 2.2 Å from it, and a host atom on another element's site. Nearest to the guest are 3 B at 2.15 to 2.25 Å and 2 As at 2.49 to 2.59 Å."}}, "path": {"about": "Structures and energies here are r²SCAN's as relaxed, before the final single points, and energies count from form A. A letter stands for all of a form's copies by symmetry, and a hop may be taken either way. Up to five of the lowest forms are listed, with those on the path. Other atoms than those named may lie well off their sites. A hop's end can differ from its form's energy, since with few k-points the copies do, and since nearly alike structures count as one form.", "forms": {"A": {"r2SCAN_energy_eV": 0.0, "is": "Sn on a site of B, with a displaced B atom 3.6 Å from it. Nearest to the guest are 4 As at 2.44 to 2.46 Å."}, "B": {"r2SCAN_energy_eV": 0.53, "is": "Sn on a site of B, with a displaced B atom 4.0 Å from it. Nearest to the guest are 4 As at 2.43 to 2.45 Å and 1 B at 3.04 Å."}, "C": {"r2SCAN_energy_eV": 0.73, "is": "Sn on a site of B, with a displaced B atom 3.5 Å from it. Nearest to the guest are 4 As at 2.43 to 2.45 Å."}, "D": {"r2SCAN_energy_eV": 1.0, "is": "Sn on a site of B, with a displaced B atom 3.0 Å from it. Nearest to the guest are 4 As at 2.43 to 2.44 Å and 1 B at 2.95 Å."}, "E": {"r2SCAN_energy_eV": 1.09, "is": "Sn 0.4 Å from a site of As, with a displaced B atom 2.7 Å from it, and a host atom on another element's site. Nearest to the guest are 3 B at 2.14 to 2.15 Å and 1 As at 2.49 Å."}, "F": {"r2SCAN_energy_eV": 1.12, "is": "Sn 0.3 Å from a site of As, with a displaced B atom 2.2 Å from it, and a host atom on another element's site. Nearest to the guest are 4 B at 2.17 to 2.41 Å and 1 As at 2.49 Å."}, "G": {"r2SCAN_energy_eV": 1.44, "is": "Sn 0.3 Å from a site of As, with a displaced B atom 2.8 Å from it, and a host atom on another element's site. Nearest to the guest are 3 B at 2.16 to 2.24 Å and 1 As at 2.49 Å."}, "H": {"r2SCAN_energy_eV": 1.54, "is": "Sn 0.3 Å from a site of As, with a displaced B atom 2.6 Å from it, and a host atom on another element's site. Nearest to the guest are 3 B at 2.17 to 2.26 Å, 1 As at 2.48 Å and 1 B at 2.60 Å."}, "I": {"r2SCAN_energy_eV": 2.02, "is": "Sn 0.4 Å from a site of As, with a displaced As atom 2.5 Å from it. Nearest to the guest are 2 B at 2.14 Å, 2 B at 2.50 to 2.52 Å and 1 As at 2.52 Å."}}, "hops": [{"hop": 1, "between": ["C", "D"], "largest_moves": "B by 1.1 Å", "r2SCAN_energies_along_it_eV": [0.73, 1.01, 1.5, 1.17, 1.06]}, {"hop": 2, "between": ["B", "C"], "largest_moves": "B by 0.7 Å and B by 0.6 Å", "r2SCAN_energies_along_it_eV": [0.53, 0.59, 0.76, 0.88, 0.73]}, {"hop": 3, "between": ["A", "B"], "largest_moves": "B by 1.1 Å and B by 1.1 Å", "r2SCAN_energies_along_it_eV": [0.0, 0.35, 0.73, 0.84, 0.64, 0.53]}, {"hop": 4, "between": ["A", "E"], "largest_moves": "B by 4.1 Å, B by 3.6 Å, Sn by 2.2 Å and As by 2.0 Å", "r2SCAN_energies_along_it_eV": [0.0, 0.96, 1.12, 1.28, 1.81, 2.45, 3.15, 2.66, 2.28, 1.53, 1.06], "is_the_highest": true}, {"hop": 5, "between": ["G", "E"], "largest_moves": "B by 1.3 Å", "r2SCAN_energies_along_it_eV": [1.44, 1.62, 1.6, 1.54, 1.22, 1.05]}, {"hop": 6, "between": ["I", "G"], "largest_moves": "B by 3.0 Å and As by 2.0 Å", "r2SCAN_energies_along_it_eV": [2.02, 2.63, 3.01, 3.09, 2.76, 2.78, 2.68, 1.86, 1.57, 1.37]}], "a_sequence_of_hops_that_repeats": [1, 2, 3, 4, 5, 6, 6, 5, 4, 3, 2, 1], "at_the_highest_saddle": "Nearest to the guest are 2 B at 2.13 to 2.23 Å, 1 As at 2.52 Å and 1 B at 2.60 Å."}, "r2SCAN_as_relaxed_by_sites_in_the_supercell_eV": {"64": 2.02, "216": 3.15, "64, for the larger cell's form and saddle": 3.05}, "structures": {"about": "The cells are the host's r²SCAN ones. The atoms are those within 4.5 Å of the guest, in Å from it, as r²SCAN relaxed them. The saddle needn't lie beside the lowest form.", "space_group": "F-43m (216)", "conventional_cell_ang": [[4.784, 0.0, 0.0], [0.0, 4.784, 0.0], [0.0, 0.0, 4.784]], "supercell_ang": [[0.0, -14.351, 0.0], [-14.351, 0.0, 0.0], [0.0, 0.0, -14.351]], "lowest_form": ["Sn 0.00 0.00 0.00", "As 1.35 -1.48 -1.39", "As -1.48 1.34 -1.39", "As 1.26 1.25 1.71", "As -1.43 -1.43 1.41", "B 2.29 2.28 -0.70", "B -2.53 2.39 0.03", "B 2.39 -2.53 0.03", "B -0.15 2.37 -2.55", "B 2.38 -0.16 -2.55", "B -2.53 -0.08 -2.43", "B -0.07 -2.53 -2.43", "B -2.52 -0.07 2.48", "B -0.06 -2.52 2.48", "B -0.14 2.41 2.60", "B 2.42 -0.14 2.59", "B -2.51 -2.51 0.03", "B 2.46 2.46 0.80", "As -1.26 3.52 1.23", "As 3.52 -1.27 1.23", "As 1.11 1.11 -3.63", "As 1.00 3.58 -1.38", "As 3.59 0.99 -1.39", "As -1.27 -1.27 -3.58", "As -3.67 1.12 1.23", "As 1.13 -3.67 1.23", "As -3.67 -1.27 -1.16", "As -1.26 -3.67 -1.16", "As -1.31 1.12 3.69", "As 1.13 -1.31 3.69"], "highest_saddle": ["Sn 0.00 0.00 0.00", "B 0.00 -0.31 -2.10", "B -1.85 0.40 1.18", "As 1.93 1.62 0.10", "B 0.46 -2.37 0.96", "As -1.26 -2.32 -0.37", "B -1.24 -1.39 -2.03", "As -0.66 1.56 2.40", "As 1.74 -0.95 2.26", "B 0.59 2.74 1.19", "As -0.72 1.47 -2.72", "B 3.03 0.25 1.14", "As -3.02 1.46 -0.14", "As 1.77 -1.04 -2.68", "B -1.81 2.62 -1.35", "B 0.54 0.25 3.47", "As -2.99 -0.96 2.27", "As -0.61 3.82 -0.13", "B 2.93 -2.15 -1.35", "As 1.80 -3.44 -0.18", "As -3.06 -0.84 -2.71", "B 2.97 2.64 -1.35", "As -0.65 -3.46 2.35", "As 4.14 -0.95 -0.14", "As -0.50 -3.46 -2.67", "B -4.19 0.23 -1.34", "B -1.93 0.34 -3.96", "B -1.82 -2.17 3.47"]}, "notes_on_the_results": {"doubts": ["r²SCAN's barrier changed by +1.13 eV from the smaller supercell to the larger, so it may not be converged in the cell's size.", "In r²SCAN the search met a form with two or more host atoms on other elements' sites, 2.9 eV under the path's top. It doesn't follow such forms, and a path through them could be lower."]}, "warnings_in_any_run_including_those_set_aside": {"cutoff_below_recommended": "The cutoff of 420 eV is below the recommended 500 eV.", "neb_end_point": "The last end point is at least 0.169 eV higher than another geometry on the same side of the energy maximum, so the barrier from this end point is underestimated.", "barrier_in_doubt": "Irregular forces or failed SCFs left it unclear whether the highest-energy image is a first-order saddle point.", "lost_moment": "An atom or the cell lost its initial magnetic moment."}, "run_times": ["a first look at one charge, with several r²SCAN relaxations side by side, in our DFT code (65 atoms): 299 s on 16 vCPUs (AMD EPYC).", "a stretch of the search, which is many r²SCAN relaxations and elastic bands, in our DFT code, 14 runs (65 to 217 atoms): 2,902 to 7,839 s each on 16 vCPUs (AMD EPYC).", "r²SCAN single point, in our DFT code, 2 runs (65 atoms): 29 to 30 s each on 16 vCPUs (AMD EPYC).", "r²SCAN single point, at the higher cutoff and on the finer mesh, in our DFT code, 5 runs (217 atoms): 148 to 271 s each on 16 vCPUs (AMD EPYC, Intel Xeon).", "relaxations in r²SCAN and then in HSE06, in our DFT code (65 atoms): 144 s on 16 vCPUs (Intel Xeon).", "elastic bands in r²SCAN and then in HSE06, with their ends' relaxations, in our DFT code, 4 runs (65 atoms): 1,510 to 3,305 s each on 16 vCPUs (Intel Xeon).", "HSE06 single point, in our DFT code (65 atoms): 174 s on 16 vCPUs (Intel Xeon).", "r²SCAN single points that test a closed shell against spin-polarised states, in our DFT code (217 atoms): 808 s on 16 vCPUs (Intel Xeon).", "r²SCAN and HSE06 single points that test a closed shell against spin-polarised states, in our DFT code, 2 runs (65 atoms): 977 to 1,250 s each on 16 vCPUs (Intel Xeon)."]}